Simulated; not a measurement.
{"formula": "Y3Mg4Ni4", "space_group": "Immm", "property": "Bader charges", "method": {"name": "r²SCAN, with Bader's analysis of the density", "program": "our DFT code", "known_error": "In our tests on over 100 crystals, our DFT code's and VASP's mean charges of an element differed by 0.01 e in the median, and by about 0.3 e at most, in perchlorates, where our DFT code's match a calculation with all the electrons."}, "notes": ["Sites are numbered by element in the order of the structure's list, and are given only where an element's atoms differ by 0.05 e or more.", "A Bader charge is not an oxidation state: in a salt it's usually smaller, and in an alloy it also counts how the atoms share the space.", "Our own script averages the atoms' charges, and gives any maximum of the density on a bond between two like atoms of a non-metal or metalloid to those atoms.", "Electrons between the atoms, as in an electride, count as an atom's unless the density has a maximum there."], "structure": {"cell": {"a": 3.891, "b": 7.836, "c": 13.972}, "sites": [["Y", "2a", 0, 0, 0], ["Y", "4j", 0.5, 0, 0.3821], ["Mg", "8l", 0, 0.3095, 0.3291], ["Ni", "4h", 0, 0.1662, 0.5], ["Ni", "4i", 0, 0, 0.2325]], "relaxed_in": "r²SCAN", "starting_structure": "a calculated one from the Alexandria database"}, "values": {"mean_charges_e": {"Y": 1.5, "Mg": 1.36, "Ni": -2.49}, "charges_of_unlike_sites_e": {"Y1": 1.58, "Y2": 1.47, "Ni1": -2.03, "Ni2": -2.94}, "mean_basin_volumes_Å3": {"Y": 17.4, "Mg": 7.7, "Ni": 32.5}}, "ground_state": {"method": "r²SCAN", "program": "our DFT code", "energy_above_hull_meV_per_atom": 85, "magnetic_order": "none"}, "run_times": {"this_property": ["Our DFT code, r²SCAN single point with Bader charges (11 atoms, 540 k-points): 16 s on 16 vCPUs (AMD EPYC)."]}}